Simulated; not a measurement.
{"molecule": "Zn(NEtMe)", "what": "The cross section and rate for the ionisation of (ethylmethylamido)zinc by electrons, with its polarisability, in the gas", "formula": "C3H8NZn", "ligands": {"NEtMe": "ethylmethylamido"}, "about": "Each species is calculated as one molecule in vacuum, in its lowest form found. Molecules are chosen to fill series, and some have never been made.", "series": ["The ions of M(NEtMe), in the gas", "The ions of ZnX, in the gas"], "method": {"structure": "The lowest form found of the neutral, a doublet, from starts that the learned potential OrbMol-v2 proposed. It was relaxed in ωB97X-D3(BJ), in PySCF.", "cross_section": "The binary-encounter-Bethe (BEB) model of Kim and Rudd (Phys. Rev. A 50, 3954), a formula with no fitted constant, on the binding and kinetic energies of Hartree–Fock orbitals from PySCF 2.15.1. Those are in def2-TZVP. The level with the largest share (99%) of the orbital that ωB97X-D3(BJ)'s ion lacks is moved to ωB97M-V's vertical ionisation energy, as is any that lies above that, and the others keep Hartree–Fock's energies, which are often too deep. The rates depend strongly on those levels, so they're rougher than the peak. It's the total over all the ions that a collision gives, but leaves out excitation followed by autoionisation. Orbitals of like energies are listed together. Atoms beyond Ne have that basis uncontracted, and SBKJC core potentials, after Huo and Kim (Chem. Phys. Lett. 319, 576). Ionisation from those cores is left out.", "on_G₀W₀'s_levels": "The same sum, on ωB97X-D3(BJ)'s orbitals in that basis, with their binding energies from PySCF's G₀W₀ (density-fitted, by analytic continuation), and with no level moved. Each estimates a band of the photoelectron spectrum, without spin–orbit coupling, though beyond about 20 eV a real band often breaks up into satellites. Levels that DFT puts deeper than 40 eV only keep DFT's energies, and are marked so. A level's make-up is Löwdin's, in the free atoms' orbitals. Each spin has levels of its own, which only roughly stand for the ion's multiplets.", "dipole_and_polarisability": "ωB97M-V without its VV10 term, in PySCF, with all electrons in x2c-TZVPPall and diffuse functions. The polarisability is the electronic part alone, from the dipole in small static fields."}, "checks_against_measurements": ["On 13 measured peak cross sections of main-group molecules (etchants, CO2 and halides of Si, Ga, Ge and Sn), BEB on Hartree–Fock's levels is off by a mean of 1.54 Å² (20.6%), and it misses the limits that were set beforehand (20% in values, 50% in their differences, and 85% of those with the right sign). Its mean signed error is -9.8%, and its largest is 3.71 Å². Its differences between related molecules are 38% off, and 10 of the 11 that are clearly not zero have the right sign. On those 13, BEB on G₀W₀'s levels is off by 22.7%, and misses the limits too. On 7 more (alcohols, oxides of nitrogen and C2H2), which are too few to judge, the two are off by 12.5% and 20.6%, or 16.1% and 19.5% with a rough value for SiMe4.", "The rates, and the cross sections away from the peak, aren't checked.", "On 240 measured photoelectron bands up to 20 eV, of 50 small closed-shell molecules with no metal (matched in order), G₀W₀ is off by a mean of 0.24 eV (1.6%) and at most 1.0 eV, which passes the limit of 3% that was set beforehand. On 58 measured first bands of closed shells, many with heavy atoms, G₀W₀ is off by a mean of 0.15 eV (1.3%) and at most 0.5 eV, which passes the limit of 3% that was set beforehand. Radicals' aren't checked.", "On 16 measured polarisabilities (of hydrides, halides, three metallocenes and OsO4), ωB97M-V is off by a mean of 0.31 Å³ (3.6%), which passes the limit of 6% that was set beforehand, as do its trends. It had no case like this one, so this counts as unchecked."], "vertical_ionisation_energy_eV": {"ωB97M-V": 7.41, "PBE0-D3(BJ)": 7.28, "r²SCAN-D4": 7.25, "B2GP-PLYP-D3(BJ)": 7.41, "CCSD(T)": 7.49}, "Hartree–Fock_orbitals_[binding_eV,kinetic_eV,electrons]": [[8.0, 19.5, 1], [8.5, 42.3, 2, "moved to the ionisation energy"], [11.6, 43.0, 1], [12.3, 41.3, 1], [13.1, 38.0, 2], [13.2, 28.7, 2], [14.1, 32.3, 2], [15.1, 26.9, 2], [16.0, 35.0, 2], [16.4, 34.4, 2], [16.9, 26.2, 2], [20.6, 163.0, 2], [21.5, 299.6, 8], [22.1, 154.3, 2], [23.8, 45.3, 2], [27.2, 37.4, 2], [31.6, 46.5, 2], [106.1, 151.1, 6], [158.3, 79.2, 2], [305.6, 436.0, 6], [421.9, 601.9, 2]], "BEB_cross_section_Å²": {"8 eV": 0.132, "10 eV": 0.897, "12 eV": 1.6, "15 eV": 2.91, "20 eV": 5.69, "30 eV": 9.74, "50 eV": 13.1, "70 eV": 13.8, "100 eV": 13.5, "200 eV": 11.0, "500 eV": 6.72, "1000 eV": 4.19}, "its_peak": {"eV": 74, "Å²": 13.9}, "BEB_rate_coefficient_for_Maxwellian_electrons_m³_per_s": {"kT = 2 eV": {"value": 9.3e-16, "with_the_methods'_highest_and_lowest_ionisation_energies": [9e-16, 1e-15]}, "kT = 3 eV": {"value": 5e-15, "with_the_methods'_highest_and_lowest_ionisation_energies": [4.9e-15, 5.2e-15]}, "kT = 5 eV": {"value": 2.4e-14, "with_the_methods'_highest_and_lowest_ionisation_energies": [2.4e-14, 2.5e-14]}, "kT = 10 eV": {"value": 1e-13, "with_the_methods'_highest_and_lowest_ionisation_energies": [1e-13, 1.1e-13]}}, "on_G₀W₀'s_levels": {"G₀W₀_levels_[binding_eV,kinetic_eV,electrons,make-up]": [[7.6, 45.5, 1, "74% N 2p"], [7.8, 27.5, 1, "60% Zn 4s"], [7.8, 44.3, 1, "71% N 2p"], [11.0, 47.8, 1, "40% N 2p"], [11.5, 47.5, 1, "32% N 2p, 24% Zn 4s"], [12.4, 38.9, 2, "64% C 2p"], [12.5, 29.5, 2, "52% C 2p, 45% H 1s"], [13.3, 36.2, 2, "52% C 2p, 36% H 1s"], [14.2, 29.1, 2, "57% C 2p, 33% H 1s"], [14.9, 65.7, 2, "48% C 2p"], [15.2, 66.6, 2, "50% C 2p"], [15.6, 49.6, 2, "56% C 2p, 25% H 1s"], [16.8, 264.3, 6, "86% Zn 3d"], [16.9, 294.1, 4, "96% Zn 3d"], [19.3, 50.6, 2, "26% H 1s, 25% C 2p"], [21.2, 40.4, 2, "39% C 2s, 33% H 1s"], [23.9, 38.1, 2, "52% C 2s, 26% H 1s"], [26.9, 46.9, 2, "41% N 2s, 30% C 2s"], [90.2, 150.4, 6, "100% Zn 3p", "DFT's"], [137.5, 78.8, 2, "100% Zn 3s", "DFT's"], [279.7, 435.5, 6, "99% C 1s", "DFT's"], [391.1, 601.4, 2, "100% N 1s", "DFT's"]], "BEB_cross_section_Å²": {"8 eV": 0.0762, "10 eV": 0.744, "12 eV": 1.41, "15 eV": 2.92, "20 eV": 5.93, "30 eV": 10.3, "50 eV": 13.9, "70 eV": 14.8, "100 eV": 14.5, "200 eV": 12.0, "500 eV": 7.42, "1000 eV": 4.65}, "its_peak": {"eV": 76, "Å²": 14.8}, "BEB_rate_coefficient_for_Maxwellian_electrons_m³_per_s": {"kT = 2 eV": 8.3e-16, "kT = 3 eV": 4.7e-15, "kT = 5 eV": 2.4e-14, "kT = 10 eV": 1.1e-13}, "agreement": "Its first level, at 7.64 eV, is 3% above ωB97M-V's vertical ionisation energy. Its peak is 7% above that on Hartree–Fock's levels, and its rate at kT = 3 eV is 5% below theirs."}, "in_ωB97M-V": {"dipole_moment_D": 0.39, "mean_polarisability_Å³": 12.6}, "atoms_in_ωB97X-D3(BJ)_Å": "Zn 0.000 0.000 0.000; C -2.156 -2.064 -0.599; C -1.948 -1.177 -1.820; N -0.975 -0.138 -1.577; C -0.750 0.721 -2.717; H -1.217 -2.569 -0.313; H -2.509 -1.470 0.262; H -2.906 -2.846 -0.793; H -2.923 -0.730 -2.112; H -1.639 -1.811 -2.679; H -0.004 1.499 -2.484; H -1.677 1.242 -3.034; H -0.376 0.161 -3.600", "run_times": ["ωB97X-D3(BJ) relaxations of a neutral species, with its vibrations, and its single points in four functionals and with spin–orbit coupling, and its ions at that structure, its Hartree–Fock orbitals and its dipole in small fields, in PySCF (13 atoms): 940 s on 4 vCPUs (AMD EPYC).", "ωB97X-D3(BJ) single points of a neutral and its cation, with the neutral's Hartree–Fock orbitals and G0W0 levels, in PySCF (13 atoms): 81 s on 4 vCPUs (AMD EPYC)."]}